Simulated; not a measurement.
{"formula": "YAg5Cl8", "space_group": "I-4", "property": "relaxed structure and formation energy", "method": {"name": "r²SCAN", "program": "dft", "known_error": "On oxides and halides in our tests, it missed measured formation enthalpies by 0.07 eV per atom and volumes by 1% on average. Its competing phases and elements may have used any of our builds. Put on one zero, their energies agreed within 0.13 meV per atom in nine of ten, but about one magnetic run in fifty ended in another state."}, "notes": ["The hull is built from a list of measured and predicted phases of these elements, in the same method. Most of those were relaxed by a learned potential and then loosely by DFT, which in a few left the potential's cell as it was.", "In our tests the cohesive energies of 22 transition metals missed by 0.4 eV per atom on average, and a compound carries its elements' errors in proportion.", "A label such as Ag1 counts that element's sites, in the structure's order.", "The formation energy is relative to fcc Ag, hcp Y (ferromagnetic in r²SCAN, unlike the real metal; the moments lower that metal by about 40 meV per Y atom) and Cl₂ molecules.", "Our list of phases has no other structure of this formula, so none was compared.", "r²SCAN puts Cu's and Ag's filled d levels too high, so such a compound's gap is typically 1 to 2 eV too narrow, and can close."], "values": {"formation_energy_eV_per_atom": -1.179, "energy_above_hull_meV_per_atom": 31, "cohesive_energy_eV_per_atom": 3.24, "band_gap_eV": 2.39, "gap_is_direct": false, "least_direct_gap_eV": 2.61, "density_g_per_cm3": 4.9, "volume_Å3_per_atom": 22.07, "magnetic_order": "none", "dimensions_of_bonding": 3, "is_polar": false, "nearest_neighbours_Å": {"Ag–Cl": 2.64, "Y–Cl": 2.67}, "neighbours": {"Ag1": "8 Cl (4 at 2.69 and 4 at 3.34 Å)", "Ag2": "5 Cl (3 at 2.64, 1 at 2.74 and 1 at 3.24 Å) [2 more Cl at 3.38 to 3.45 Å]", "Y": "8 Cl (4 at 2.67 and 4 at 2.99 Å) [YCl₈ triangular dodecahedron]", "Cl1": "3 Ag (2 at 2.64 and 1 at 2.69 Å) and 1 Y at 2.99 Å", "Cl2": "5 Ag (2 at 2.64 to 2.74 and 3 at 3.24 to 3.38 Å) and 1 Y at 2.67 Å"}, "shortest_distances_of_other_pairs_Å": {"Ag–Ag": 3.73, "Ag–Y": 3.96}, "lowest_mixture_of_other_formulas": [{"formula": "AgCl", "space_group": "Fm-3m", "share_of_atoms": 0.714, "formation_energy_eV_per_atom": -0.642, "structure_is_from": "the Materials Project"}, {"formula": "YCl3", "space_group": "C2/m", "share_of_atoms": 0.286, "formation_energy_eV_per_atom": -2.627, "structure_is_from": "the Materials Project"}], "energy_above_that_mixture_meV_per_atom": 31}, "structure": {"cell": {"a": 8.647, "c": 8.264}, "sites": [["Ag", "2a", 0, 0, 0], ["Ag", "8g", 0.1267, 0.2496, 0.6559], ["Y", "2c", 0, 0.5, 0.25], ["Cl", "8g", 0.0289, 0.3064, 0.9522], ["Cl", "8g", 0.0448, 0.2062, 0.3387]], "relaxed_in": "r²SCAN", "before_relaxation": {"source": "a calculated one from the Alexandria database", "space_group": "I-4", "cell": {"a": 8.968, "c": 8.27}, "sites": [["Ag", "2a", 0, 0, 0], ["Ag", "8g", 0.1508, 0.2525, 0.6672], ["Y", "2c", 0, 0.5, 0.25], ["Cl", "8g", 0.0154, 0.2992, 0.9482], ["Cl", "8g", 0.0269, 0.2187, 0.3483]]}}, "notes_on_the_results": {"notes": ["DFT reaches this structure both by itself and after a learned potential has taken the relaxation's first steps. No distortion of lower symmetry was looked for, except any that an order of spins or orbitals brings, so the crystal may be unstable against one.", "Through its 8 Cl, Ag1 shares edges with 8 Ag and 4 Y, and corners with 4 Ag. Through its 5 Cl, Ag2 shares edges with 2 Ag and 2 Y, and corners with 9 Ag (Ag–Cl–Ag 91 to 155°) and 1 Y. Through its 8 Cl, Y shares edges with 12 Ag, and corners with 4 Ag.", "No moments survive from a start with parallel spins.", "The band gap is indirect, from the zone-boundary point k = (0.5, 0.5, 0.5) to Γ. The least direct gap lies at Γ. Here k is in the reciprocal axes of the conventional cell."]}, "run_times": {"relaxation_and_ground_state": ["The learned potential PET-MAD, first guess at the structure, which DFT may not use (14 atoms): 15 s on 4 vCPUs (AMD EPYC).", "r²SCAN single point, 3 runs (14 atoms): from 8 s to 24 s (both of those: 3×3×3 k-mesh, spin-polarised) on 4 vCPUs, summing to 43 s.", "r²SCAN relaxation, 2 runs (14 atoms, 3×3×3 k-mesh): 15 s (9 steps) and 29 s (6 steps) on 4 vCPUs.", "r²SCAN single point with band energies, 2 runs (14 atoms, 3×3×3 k-mesh): 19 s (bands at 16 k-points) and 24 s (bands at 45 k-points) on 4 vCPUs (Intel Xeon).", "Together these used 9.7 vCPU-minutes."]}}